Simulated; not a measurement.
{"what": "The passage of one Rh atom through monolayer 1H-MoS₂ with no defect.", "series": ["Metals through monolayer 1H-MoS₂ with no defect (the metal changes)", "Rh through monolayer 1H-MoS₂ with no defect, under biaxial tension (the strain changes)", "Rh through openings in monolayer 1H-MoS₂ (the opening changes)", "Rh through sheets with no defect (the sheet changes)"], "method": "Plane-wave PAW DFT in our DFT code, with a smooth cutoff about 450 eV, Gaussian smearing of 0.01 eV, a dipole correction and a search for lower electronic states at each minimum and top. Structures, and every value that names no other method, are from r²SCAN+rVV10 on Γ alone, at its own lattice constant. The values of HSE06+rVV10, rev-vdW-DF2, RPBE are single points at those structures, and not their own minima or saddles. HSE06's rVV10 has our DFT code's own fitted damping. RPBE has no dispersion. Each value under energies includes the change that r²SCAN+rVV10 gave on a Γ-centred 3×3 k-mesh. The periodic cell is neutral, with one guest, and the sheet free-standing, with no substrate, metal film or field. Energies are static, with no zero-point or thermal terms, and with collinear spin and no spin–orbit coupling.", "search": "The learned potential PET-MAD-S 1.6 proposed the structures: it dropped the atom on up to ten spots of each face (or of one, where they're alike) and put it at 16 random places in the sheet, all within 2.4 Å of the cell's middle, and relaxed 14 ways through, of which 2 had their minima relaxed in DFT. The minima and tops given here were then relaxed in r²SCAN+rVV10, with every atom free and the cell fixed, the tops by a climbing elastic band. The atom was also dropped on any of the usual sites that those lacked in r²SCAN+rVV10 itself. The path is the lowest over all those hops, which may be joined through copies by symmetry. Hops that looked far lower than the highest weren't climbed. No path was tried on which the atom stays behind in place of one of the sheet's, so a lower route may exist.", "lab_check": "The barriers are unchecked, as we found no measured one for a metal's passage through a known opening. Against related measurements, mostly on supported sheets or bulk crystals, r²SCAN+rVV10 missed two of our marks. Taking a top under the free atom's energy plus 0.3 eV as passable, it gave 4 of 5 reported outcomes (3 of them inferred with DFT's help), but not the only one that was blocked, Au at bilayer silica. For K on graphene it gave a binding 46% (0.46 eV) stronger, and a height just over 7% lower, than those on graphite, against marks of 25% and 7%. It met our marks on 6 bond lengths in graphene's holes (1.2% off on average; 4 are EXAFS fits of N-doped carbon powders) and on adatoms' sites and magnetism (5 of 6 right, but not Co's site).", "known_errors": "The search can miss a lower path or minimum. A second one, with other random starts and twice the effort, moved 5 of 58 random cases' barriers by over 0.1 eV: one down by 0.4 eV (53%), and four up by 8 to 14%. Another learned potential led DFT to a barrier over 0.1 eV lower in 2 of 27 (by 4 to 5%), and to such a deeper minimum in 1 of 28 (by 7% of its binding). Cells about twice as large moved 10 barriers by 0.05 eV on average (1.5% of their mean, but 45% of the smallest), and their binding energies by up to 7%, though the cases that depend most on the k-mesh weren't among them. In 4 cases VASP, on the same structures, differed by up to 0.02 eV in the barrier (at most 8%) and up to 0.13 eV in the binding energy (29% of that one).", "definitions": "A minimum counts if the guest has pulled none of the sheet's atoms from its place, or else only where no other was found. A landing is the lowest such one that an atom dropped from that side relaxed into, which can lie within the sheet, or at which the proposed paths stopped at over 2.1 Å from the middle on that side, if the way from there has the same top. A barrier is the path's top over that landing, so it leaves out the energy to get away again afterwards. The binding energy is the free atom's and the empty sheet's, less that of the deepest minimum that counts, which needn't lie on the path. A height is over the sheet's middle plane, as that lies about the atom. The solid metal is fcc Rh.", "empty_sheet": {"cell": "Mo27S54", "unstrained_lattice_constant_A": 3.172, "faces_are_alike": true, "widest_straight_channel_radius_to_the_nuclei_A": 1.83, "cell_moment_muB": {"r²SCAN+rVV10": 0.0, "HSE06+rVV10": 0.0, "rev-vdW-DF2": 0.0, "RPBE": 0.0}, "highest_filled_and_lowest_empty_level_from_the_upper_vacuum_eV": {"r²SCAN+rVV10": [-6.17, -4.39], "HSE06+rVV10": [-6.45, -4.27]}}, "free_atom_moment_muB": {"r²SCAN+rVV10": 3.0, "HSE06+rVV10": 3.0, "rev-vdW-DF2": 3.0, "RPBE": 3.0}, "energies": {"barrier_from_above_eV": {"r²SCAN+rVV10": 4.11, "HSE06+rVV10": 3.83, "rev-vdW-DF2": 4.01, "RPBE": 4.44}, "binding_energy_eV": {"r²SCAN+rVV10": 2.98, "HSE06+rVV10": 2.64, "rev-vdW-DF2": 3.29, "RPBE": 2.35}, "top_over_the_free_atom_eV": {"r²SCAN+rVV10": 1.13, "HSE06+rVV10": 1.19, "rev-vdW-DF2": 0.72, "RPBE": 2.08}, "deepest_minimum_over_the_solid_metal_eV": {"r²SCAN+rVV10": 2.8}, "top_over_the_solid_metal_eV": {"r²SCAN+rVV10": 6.92}}, "agreement": {"barrier_from_above": "The 4 functionals span 0.61 eV (15% of r²SCAN+rVV10's value), and agree on the sign.", "binding_energy": "The 4 functionals span 0.94 eV (32% of r²SCAN+rVV10's value), and agree on the sign.", "top_over_the_free_atom": "The 4 functionals span 1.36 eV (120% of r²SCAN+rVV10's value), and agree on the sign."}, "rates": {"about": "log₁₀ of the passages a second of an atom at the upper landing, by Arrhenius's law with an assumed, and not calculated, attempt frequency of 10¹³ per second. It leaves out getting away on the far side, and the atom's leaving by easier ways.", "at_100_C": {"r²SCAN+rVV10": -42.5, "HSE06+rVV10": -38.7, "rev-vdW-DF2": -41.2, "RPBE": -47.0, "spread_in_decades": 8.2}, "at_400_C": {"r²SCAN+rVV10": -17.8, "HSE06+rVV10": -15.7, "rev-vdW-DF2": -17.0, "RPBE": -20.2, "spread_in_decades": 4.6}}, "landing_from_above": {"height_A": 2.72, "nearest_neighbours_A": {"S": [2.24, 2.24, 2.26], "Mo": [2.72]}, "guest_hirshfeld_moment_muB": 0.68, "guest_bader_charge_e": 0.28, "largest_move_of_a_sheet_atom_A": 0.16, "cell_moment_muB": {"r²SCAN+rVV10": 1.0, "HSE06+rVV10": 1.0, "rev-vdW-DF2": 1.0, "RPBE": 1.0}, "highest_filled_and_lowest_empty_level_from_the_upper_vacuum_eV": {"r²SCAN+rVV10": [-5.39, -5.04], "HSE06+rVV10": [-5.72, -4.58]}}, "top_of_the_path": {"height_A": 0.64, "nearest_neighbours_A": {"S": [2.26, 2.31, 2.31, 2.59], "Mo": [2.44, 2.56, 2.61]}, "guest_hirshfeld_moment_muB": 0.32, "guest_bader_charge_e": 0.12, "sheet_bonds_opened": ["Mo–S from 2.40 to 4.23 Å", "Mo–S from 2.40 to 3.31 Å"], "sheet_bonds_made": ["Mo–S from 3.98 to 2.55 Å", "Mo–S from 3.98 to 2.62 Å"], "largest_move_of_a_sheet_atom_A": 1.39, "cell_moment_muB": {"r²SCAN+rVV10": 1.0, "HSE06+rVV10": 1.0, "rev-vdW-DF2": 1.0, "RPBE": 1.0}, "highest_filled_and_lowest_empty_level_from_the_upper_vacuum_eV": {"r²SCAN+rVV10": [-5.46, -5.15], "HSE06+rVV10": [-5.76, -4.99]}, "energy_of_bending_the_sheet_alone_eV": 7.18}, "path": {"about": "From above to below, in r²SCAN+rVV10, without the finer mesh. Energies count from the landing from above, and the images' include the smearing's entropy.", "steps": [{"minimum_eV": 0.0, "height_A": 2.72, "nearest_neighbours_A": {"S": [2.24, 2.24, 2.26], "Mo": [2.72]}}, {"hop": "climbed", "top_eV": 4.05, "images_height_A": [2.72, 2.92, 2.34, 1.63, 2.16, 1.73, 1.22, 0.64, 0.0], "images_eV": [0.0, 0.78, 0.8, 1.72, 1.48, 1.75, 3.56, 4.05, 3.36], "images_cell_moment_muB": [1.0, 1.0, 1.0, 1.0, 1.0, 1.0, 1.0, 1.0, 1.0], "its_dips_relaxed": [{"minimum_eV": 0.0, "height_A": 2.72, "nearest_neighbours_A": {"S": [2.24, 2.24, 2.26], "Mo": [2.72]}}]}, {"minimum_eV": 3.36, "height_A": 0.0, "nearest_neighbours_A": {"S": [2.25, 2.25, 2.42, 2.42], "Mo": [2.31, 2.59, 2.64]}}, {"hop": "a copy of another by symmetry", "top_eV": 4.05, "images_height_A": [-0.0, -0.64, -1.22, -1.73, -2.16, -1.63, -2.34, -2.92, -2.72], "images_eV": [3.36, 4.05, 3.56, 1.75, 1.48, 1.72, 0.8, 0.78, 0.0], "images_cell_moment_muB": [1.0, 1.0, 1.0, 1.0, 1.0, 1.0, 1.0, 1.0, 1.0], "its_dips_relaxed": [{"minimum_eV": 0.0, "height_A": -2.72, "nearest_neighbours_A": {"S": [2.24, 2.24, 2.26], "Mo": [2.72]}}]}, {"minimum_eV": 0.0, "height_A": -2.72, "nearest_neighbours_A": {"S": [2.24, 2.24, 2.26], "Mo": [2.72]}}], "higher_paths_tops_eV": [4.77]}, "structures": {"about": "Cartesian positions in Å, from r²SCAN+rVV10, of the guest and of 24 of the sheet's atoms about its way.", "cell": [[14.276, 8.242, 0.0], [-14.276, 8.242, 0.0], [0.0, 0.0, 17.0]], "empty": ["Mo 3.17 1.83 0.00", "Mo 0.00 1.83 0.00", "S 1.59 0.92 1.56", "S 1.59 0.92 -1.56", "S 0.00 3.66 1.56", "S 0.00 3.66 -1.56", "Mo -3.17 -3.66 0.00", "S -1.59 -4.58 1.56", "S -1.59 -4.58 -1.56", "Mo 0.00 -3.66 0.00", "Mo -1.59 -0.92 0.00", "S 0.00 -1.83 1.56", "S 0.00 -1.83 -1.56", "Mo 1.59 -0.92 0.00", "S 3.17 -1.83 1.56", "S 3.17 -1.83 -1.56", "Mo -4.76 -0.92 0.00", "S -3.17 -1.83 1.56", "S -3.17 -1.83 -1.56", "S -4.76 0.92 1.56", "S -4.76 0.92 -1.56", "Mo -3.17 1.83 0.00", "S -1.59 0.92 1.56", "S -1.59 0.92 -1.56"], "landing_from_above": ["Rh -1.54 -0.89 2.78", "Mo 3.17 1.83 0.01", "Mo 0.00 1.84 0.03", "S 1.59 0.92 1.58", "S 1.57 0.91 -1.53", "S 0.00 3.69 1.56", "S 0.00 3.65 -1.56", "Mo -3.15 -3.68 0.02", "S -1.58 -4.61 1.57", "S -1.59 -4.58 -1.56", "Mo 0.00 -3.69 0.00", "Mo -1.57 -0.91 0.06", "S 0.09 -1.92 1.64", "S -0.02 -1.82 -1.51", "Mo 1.59 -0.92 0.03", "S 3.20 -1.84 1.56", "S 3.16 -1.83 -1.56", "Mo -4.76 -0.89 0.02", "S -3.24 -1.88 1.66", "S -3.14 -1.81 -1.49", "S -4.77 0.94 1.57", "S -4.76 0.91 -1.56", "Mo -3.20 1.85 0.00", "S -1.62 1.04 1.64", "S -1.59 0.90 -1.51"], "top_of_the_path": ["Rh -0.50 -0.42 0.79", "Mo 3.17 1.79 0.03", "Mo 0.01 2.03 0.07", "S 1.59 0.85 1.63", "S 1.57 0.83 -1.43", "S 0.01 3.84 1.59", "S 0.03 3.74 -1.58", "Mo -3.20 -3.74 0.02", "S -1.62 -4.62 1.62", "S -1.53 -4.53 -1.49", "Mo 0.07 -3.77 0.17", "Mo -2.80 -0.23 -0.01", "S 0.45 -2.13 1.93", "S -0.04 -1.75 -1.05", "Mo 1.88 -1.11 0.14", "S 3.44 -1.97 1.66", "S 3.28 -1.92 -1.57", "Mo -5.08 -1.20 -0.04", "S -3.38 -1.92 1.58", "S -3.30 -1.92 -1.58", "S -4.64 0.81 1.42", "S -4.64 0.81 -1.55", "Mo -3.15 2.23 -0.05", "S -1.69 1.33 1.72", "S -1.58 1.17 -1.54"]}, "run_times": ["relaxation with r²SCAN+rVV10 in our DFT code (3 atoms): 6 s on 8 vCPUs (AMD EPYC).", "starting structures, relaxed by the learned potential PET-MAD-S 1.6 (81 atoms): 48 s on 4 vCPUs (AMD EPYC).", "r²SCAN+rVV10 relaxations in our DFT code, with searches for lower electronic states, 10 runs (81 to 82 atoms): 88 to 342 s each on 16 vCPUs (AMD EPYC).", "a search for resting places and paths, by the learned potential PET-MAD-S 1.6 (82 atoms): 2,294 s on 8 vCPUs (AMD EPYC).", "r²SCAN+rVV10 climbing elastic band in our DFT code, with a search for lower electronic states at its top, 3 runs (82 atoms): 956 to 1,482 s each on 16 vCPUs (AMD EPYC).", "single points in our DFT code, with searches for lower electronic states, by r²SCAN+rVV10, rev-vdW-DF2, RPBE, 4 runs (1 to 82 atoms): 60 to 486 s each on 16 vCPUs (AMD EPYC).", "HSE06+rVV10 single point in our DFT code, started from r²SCAN+rVV10's, with searches for lower electronic states, 4 runs (1 to 82 atoms): 14 to 74 s each on one H200.", "single points in our DFT code, with searches for lower electronic states, by r²SCAN+rVV10 (81 atoms): 183 s on 16 vCPUs (AMD EPYC).", "r²SCAN+rVV10 relaxation of the solid metal in our DFT code (1 atoms): 10 s on 8 vCPUs (AMD EPYC)."]}